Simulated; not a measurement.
{"formula": "Na(N2H4)2(BH4)", "space_group": "Cc", "property": "band gap under pressure", "method": {"name": "r²SCAN, from cells of slightly less and more volume with the shape and atoms relaxed, at 0 K", "program": "dft", "known_error": "In our tests of r²SCAN on nine mostly stiff crystals without moments, the gap's dE/d ln V was on average 1.0 eV from the measured one and its dE/dP 7 meV per GPa, though a soft crystal's error per GPa can be many times that."}, "notes": ["The remaining notes are on the crystal's structure and ground state.", "The gap in r²SCAN is typically 20 to 30% too narrow, by our tests."], "caution": "Some of these results are doubtful; see the notes after them.", "values": {"gap_slope_with_pressure_meV_per_GPa": null, "gap_slope_with_log_volume_eV": null, "least_direct_gap_slope_with_log_volume_eV": -0.25, "hydrostatic_bulk_modulus_GPa": 13.1}, "structure": {"cell": {"a": 6.333, "b": 11.392, "c": 8.457, "beta": 101.6}, "sites": [["Na", "4a", 0, 0.077, 0.0011], ["B", "4a", 0.2232, 0.2515, 0.2496], ["N", "4a", 0.1973, 0.0924, 0.6558], ["N", "4a", 0.2127, 0.434, 0.668], ["N", "4a", 0.2918, 0.4086, 0.837], ["N", "4a", 0.2856, 0.0778, 0.8261], ["H", "4a", 0.0664, 0.2671, 0.14], ["H", "4a", 0.0751, 0.3874, 0.628], ["H", "4a", 0.0739, 0.1505, 0.6486], ["H", "4a", 0.1716, 0.373, 0.8855], ["H", "4a", 0.1712, 0.4797, 0.1619], ["H", "4a", 0.1683, 0.2473, 0.3803], ["H", "4a", 0.3085, 0.1323, 0.6023], ["H", "4a", 0.3119, 0.1597, 0.2255], ["H", "4a", 0.3362, 0.007, 0.3398], ["H", "4a", 0.3474, 0.3331, 0.2513], ["H", "4a", 0.405, 0.3448, 0.8411], ["H", "4a", 0.4192, 0.1293, 0.8564]], "relaxed_in": "r²SCAN", "starting_structure": "a calculated one from the Materials Cloud three-dimensional crystals database, as copied in the data set Massive Atomic Diversity"}, "ground_state": {"method": "r²SCAN", "program": "dft", "energy_above_hull_meV_per_atom": 227, "band_gap_eV": 5.69, "magnetic_order": "none"}, "notes_on_the_results": {"notes": ["With 2% less and more volume (steps of 0.02 in ln V), and the shape and atoms relaxed, the pressure changes by +0.28 and −0.25 GPa, which is a bulk modulus of 13.1 GPa. Each 1% of volume changes a by 0.29%, b by 0.37% and c by 0.30%, and the angles too.", "The r²SCAN gap changes by +18 meV when squeezed and by −51 meV when stretched. Those make no single slope, as the bottom of the conduction bands moves to another k-point when squeezed. The squeezed side alone gives a dE/d ln V of −0.88 eV and the stretched side −2.53, and neither counts as a result.", "The least direct gap changes by +5 meV when squeezed and by −5 meV when stretched, so its dE/d ln V is −0.25 eV and its dE/dP is 19.2 meV per GPa.", "A slope of under 1 eV in the volume is within the method's error, so even its sign is unsure."]}, "run_times": {"this_property": ["r²SCAN relaxation in a fixed cell, 9 runs (36 atoms, 144 k-points): from 13 s (1 step) to 45 s (8 steps) on 16 vCPUs (AMD EPYC), summing to 4.2 min.", "r²SCAN single point with band energies, 3 runs (36 atoms, 30 k-points): from 11 s (bands at 62 k-points) to 13 s (bands at 61 k-points) on 16 vCPUs (AMD EPYC), summing to 37 s.", "Together these used 78 vCPU-minutes."]}}